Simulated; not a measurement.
{"formula": "SnB4O7", "space_group": "Pmn2_1", "property": "lattice thermal conductivity", "of": {"temperature_K": 600}, "method": {"name": "the phonons' Boltzmann equation with three-phonon, four-phonon and isotope scattering, and wave-like tunnelling between branches, on forces from r²SCAN", "program": "The DFT code, phono3py 4.13 and FourPhonon 1.3, with our own scripts for the force constants", "known_error": "In our test of r²SCAN near 300 K on 44 crystals that are bonded in three dimensions, it lay typically 13% above single crystals' measured values and 50% above polycrystals', and one in ten was off by a factor of 2."}, "notes": ["The conductivity is a mean over directions, for the perfect lattice as it is at 0 K, whether or not that survives to this temperature.", "The force constants were fitted to the forces in 70 randomly displaced supercells, with Born charges found by perturbation theory with r²SCAN.", "The strongest bonds set the cubic forces' share, which says little of a loosely held atom.", "The carriers' medians are weighted by the heat that each mode carries, and that of the free path needn't be the product of the other two. These medians follow whichever modes still carry the heat, so more scattering can raise them.", "Branches are counted from the lowest at each wavevector.", "The phonons' mesh has 243 wavevectors, and a listed mode's share of the heat is that of all its equivalent wavevectors together. The modes nearest Γ also stand for the longer waves that the mesh misses, so their shares, and those of the lowest frequencies, depend on the mesh.", "Tunnelling between branches is in the conductivity, and is left out of the shares of the heat and of the medians.", "The grains' walls are taken to scatter every phonon. The values by axis within one grain have the bulk crystal's tunnelling.", "Wavevectors q are in the reciprocal axes of the conventional cell.", "The values leave out spin–orbit coupling.", "The remaining notes are on the crystal's structure and ground state.", "The measured crystal that matches it was made under high pressure, and may be only metastable at normal pressure.", "The gap in r²SCAN is typically 20 to 30% too narrow, by our tests."], "values": {"conductivity_W_per_m_K": 4.0, "conductivity_by_axis_W_per_m_K": {"a": 2.7, "b": 4.7, "c": 4.5}, "isotopically_pure_conductivity_W_per_m_K": 4.1, "conductivity_in_100_nm_grains_W_per_m_K": 3.7, "conductivity_by_axis_within_one_100_nm_grain_W_per_m_K": {"a": 2.7, "b": 4.3, "c": 4.2}, "frequency_below_which_heat_is_carried_in_100_nm_grains_cm-1": {"50%": 286, "90%": 702}, "percent_of_heat_by_the_lowest_three_branches_in_100_nm_grains": 16, "lattice_thermal_diffusivity_mm2_per_s": 1.0, "isochoric_heat_capacity_MJ_per_m3_K": 3.91, "heat_carriers": {"median_free_path_nm": 2.4, "median_speed_km_per_s": 2.7, "median_lifetime_ps": 0.88, "percent_of_heat_capacity_that_carries_half_the_heat": 6.7}, "frequency_below_which_heat_is_carried_cm-1": {"50%": 267, "90%": 673}, "percent_of_heat_by_frequency_cm-1": {"0 to 100": 30, "100 to 200": 9, "200 to 300": 17, "300 to 400": 15, "400 to 500": 8, "500 to 600": 6, "600 to 700": 4, "700 to 800": 3, "800 to 900": 2, "over 900": 5}, "percent_of_heat_by_branch": {"1": 6, "2": 12, "3": 3, "4": 6, "5": 6, "6": 0, "7 to 72": 67}, "modes_that_carry_the_most_heat": [{"branch": 2, "at": "q = (0, 1/9, 0)", "equivalent_wavevectors": 2, "frequency_cm-1": 43, "speed_km_per_s": 4.8, "lifetime_ps": 15, "percent_of_heat": 3.0}, {"branch": 4, "at": "q = (0, 0, 1/9)", "equivalent_wavevectors": 2, "frequency_cm-1": 74, "speed_km_per_s": 6.6, "lifetime_ps": 7.1, "percent_of_heat": 3.0}, {"branch": 2, "at": "q = (0, 0, 1/9)", "equivalent_wavevectors": 2, "frequency_cm-1": 46, "speed_km_per_s": 4.8, "lifetime_ps": 13, "percent_of_heat": 2.8}, {"branch": 2, "at": "q = (0, 1/9, 1/9)", "equivalent_wavevectors": 4, "frequency_cm-1": 60, "speed_km_per_s": 4.0, "lifetime_ps": 9.7, "percent_of_heat": 2.7}, {"branch": 1, "at": "q = (0, 1/9, 0)", "equivalent_wavevectors": 2, "frequency_cm-1": 40, "speed_km_per_s": 4.3, "lifetime_ps": 16, "percent_of_heat": 2.6}, {"branch": 5, "at": "q = (1/3, 0, 1/9)", "equivalent_wavevectors": 4, "frequency_cm-1": 100, "speed_km_per_s": 4.9, "lifetime_ps": 3.2, "percent_of_heat": 1.5}, {"branch": 5, "at": "q = (1/3, 0, 0)", "equivalent_wavevectors": 2, "frequency_cm-1": 82, "speed_km_per_s": 5.9, "lifetime_ps": 2.9, "percent_of_heat": 1.3}, {"branch": 4, "at": "q = (0, 1/9, 0)", "equivalent_wavevectors": 2, "frequency_cm-1": 69, "speed_km_per_s": 4.9, "lifetime_ps": 4.9, "percent_of_heat": 1.1}], "heat_capacity_weighted_anharmonic_linewidth_percent_of_frequency": 2.7, "cubic_forces_at_classical_thermal_displacements_percent_of_harmonic": 14, "four_phonon_percent_of_heat_carrying_phonons_scattering": 14, "tunnelling_percent_of_conductivity": 26}, "structure": {"cell": {"a": 10.872, "b": 4.451, "c": 4.237}, "sites": [["Sn", "2a", 0, 0.1705, 0], ["B", "4b", 0.1227, 0.6721, 0.445], ["B", "4b", 0.2489, 0.8238, 0.9143], ["O", "2a", 0, 0.768, 0.3361], ["O", "4b", 0.1382, 0.7273, 0.7744], ["O", "4b", 0.143, 0.3591, 0.3645], ["O", "4b", 0.2189, 0.8713, 0.2684]], "relaxed_in": "r²SCAN", "starting_structure": "a measured one from the Crystallography Open Database"}, "ground_state": {"method": "r²SCAN", "program": "dft", "energy_above_hull_meV_per_atom": 0, "magnetic_order": "none"}, "notes_on_the_results": {"notes": ["The conductivity would be 16% higher without four-phonon scattering, and 1% lower in the relaxation-time approximation.", "Our own correction for the longest sound waves, which phono3py's mesh samples poorly, gives 6% of the conductivity.", "Tunnelling isn't calculated again for the mean values without four-phonon scattering, with one isotope of each element and in grains, but is held at 1.1 W/(m K).", "By the fitted force constants, the lowest optical mode at Γ is 56 cm⁻¹, moving the atoms mostly along b, with 96% of its kinetic energy on Sn; and the lowest mode of the waves that double the cell, at q = (1/2, 0, 0), is 51 cm⁻¹, moving the atoms mostly along b, with 94% of its kinetic energy on Sn.", "A separate calculation of its harmonic spectrum, by frozen waves, found no imaginary mode at its own wavevectors."]}, "run_times": {"this_property": ["Drawing of randomly displaced supercells: 2 s on 4 vCPUs (AMD EPYC).", "r²SCAN single point, 64 runs: from 7 s (96 atoms, 4 k-points) to 22 s (120 atoms, 2×2×2 k-mesh) on 16 vCPUs, summing to 12 min.", "r²SCAN single point, 10 runs: from 12 s (72 atoms, 4 k-points) to 16 s (96 atoms, 2 k-points) on 4 vCPUs (AMD EPYC), summing to 2.4 min.", "r²SCAN DFPT permittivity and Born charges with their ground state (24 atoms, 60 k-points, further k-points of its own for the field's response): 15 s on 16 vCPUs (AMD EPYC).", "phono3py and FourPhonon, phonon Boltzmann transport with three-phonon scattering and randomly sampled four-phonon processes, after a fit of force constants to given forces (24 atoms, 243 three-phonon q-points): 8.8 min on 16 vCPUs (AMD EPYC).", "Together these used 5.8 vCPU-hours."]}}